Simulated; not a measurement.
{"formula": "Ba2RhZn", "space_group": "P6_3/mmc", "property": "plasma frequency and Fermi velocity", "method": {"name": "r²SCAN+rVV10", "program": "The DFT code and BoltzTraP2 26.3.1", "known_error": "In our tests on 28 metals, its plasma frequencies missed the measured ones by 13% in the median and were mostly too high, most of all in the magnets Fe and FeSn, at 1.7 and 2.6 times the measured."}, "notes": ["BoltzTraP2 interpolated the bands from 4910 irreducible k-points. The sums over the Fermi surface are at 300 K, without spin–orbit coupling. The plasma frequency is Drude's, unscreened. All electrons are taken to have one mean free path λ, which isn't calculated. Correlations that make electrons heavier are left out.", "These are the figures of the magnetic order that is given, and can change much with that order."], "structure": {"cell": {"a": 4.43, "c": 17.02}, "sites": [["Ba", "4f", "1/3", "2/3", 0.627], ["Rh", "2b", 0, 0, 0.25], ["Zn", "2c", "1/3", "2/3", 0.25]], "relaxed_in": "r²SCAN+rVV10", "starting_structure": "a calculated one from the Open Quantum Materials Database"}, "values": {"plasma_frequency_eV": 1.7, "rms_fermi_velocity_1e5_m_per_s": 2.68, "resistivity_times_mean_free_path_1e-16_ohm_m2": 49.8, "lowest_plasma_frequency_eV": 0.77, "highest_plasma_frequency_eV": 2.01, "resistivity_times_mean_free_path_along_best_axis_1e-16_ohm_m2": 36.3, "resistivity_times_mean_free_path_along_worst_axis_1e-16_ohm_m2": 196}, "ground_state": {"method": "r²SCAN+rVV10", "program": "dft", "energy_above_hull_meV_per_atom": null, "magnetic_order": "antiferromagnetic", "kind_of_order_is_decided_in_this_method": false}, "notes_on_the_results": {"notes": ["The plasma frequency is 2.01 eV in the ab plane and 0.77 along c, with a root mean square of 1.70. On their own k-mesh, these sums have 0.56 states per eV and atom at the Fermi level.", "The resistivity times λ is 36.3 × 10⁻¹⁶ Ω m² in the ab plane and 196 along c, with a harmonic mean of 49.8.", "The remaining notes are on the crystal's structure and ground state.", "The magnetic order is undecided, since the runs disagree on how the lowest states rank. The spin density's absolute value adds up to 0.64 μB per formula unit, and the moments within atomic spheres, without their signs, to 0.07. Before it's relaxed, this state lies 3.4 meV per atom below the one without spin, and 3.4 on a finer k-mesh. Another pattern of the spins is too close in energy to rank, so the pattern is in doubt, and with it the bands near the Fermi level. DFT often gives a metal weak moments that the real one lacks, so this one's may not be real.", "A listed phase of this formula and space group, which may be the crystal itself, relaxes to a magnetic state that is too close in energy to rank, so the kind of order isn't decided.", "The energy above the hull has no value, since the competing phases weren't searched for spins that no one atom holds, which could lower them too."]}, "run_times": {"this_property": ["r²SCAN+rVV10 single point with band energies, 3 runs (8 atoms, 363 k-points, spin-polarised): from 66 s (bands at 42 k-points) to 3.5 min (bands at 266 k-points) on 4 vCPUs (Intel Xeon), summing to 6.1 min.", "r²SCAN+rVV10 single point with band energies, 13 runs (8 atoms, 363 k-points, spin-polarised): from 34 s (bands at 320 k-points) to 4.2 min (bands at 833 k-points) on 16 vCPUs (Intel Xeon), summing to 23 min.", "BoltzTraP2, band interpolation and Boltzmann transport, 5 runs (8 atoms, 10 bands): from 4 s (266 irreducible k-points) to 32 s (1,666 irreducible k-points) on 4 vCPUs, summing to 55 s.", "BoltzTraP2, band interpolation and Boltzmann transport (8 atoms, 10 bands, 4,910 irreducible k-points): 1.8 min on 32 vCPUs (AMD EPYC).", "Together these used 7.5 vCPU-hours."]}}